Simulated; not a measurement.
{"formula": "CrPt9Sn2", "space_group": "P4/mmm", "property": "Bader charges", "method": {"name": "r²SCAN, with Bader's analysis of the density", "program": "our DFT code", "known_error": "In our tests on over 100 crystals, our DFT code's and VASP's mean charges of an element differed by 0.01 e in the median, and by about 0.3 e at most, in perchlorates, where our DFT code's match a calculation with all the electrons."}, "notes": ["Sites are numbered by element in the order of the structure's list, and are given only where an element's atoms differ by 0.05 e or more.", "A Bader charge is not an oxidation state: in a salt it's usually smaller, and in an alloy it also counts how the atoms share the space.", "Our own script averages the atoms' charges, and gives any maximum of the density on a bond between two like atoms of a non-metal or metalloid to those atoms.", "Electrons between the atoms, as in an electride, count as an atom's unless the density has a maximum there.", "The values leave out spin–orbit coupling.", "The remaining notes are on the crystal's structure and ground state.", "r²SCAN puts the magnetic metals Cr, Fe and Co too low in energy beside many of their compounds, so one that has been made can seem unstable, most of all where that element is among its competing phases.", "r²SCAN can give a metal moments that are too large, or that the real one lacks, and can choose the wrong order."], "values": {"mean_charges_e": {"Cr": 1.19, "Pt": -0.41, "Sn": 1.24}, "charges_of_unlike_sites_e": {"Pt1": -0.34, "Pt2": -0.39, "Pt3": -0.45, "Pt4": -0.41}, "mean_basin_volumes_Å3": {"Cr": 9.6, "Pt": 17.0, "Sn": 13.4}}, "structure": {"cell": {"a": 3.98, "c": 11.984}, "sites": [["Cr", "1a", 0, 0, 0], ["Pt", "1c", 0.5, 0.5, 0], ["Pt", "2e", 0, 0.5, 0.5], ["Pt", "2h", 0.5, 0.5, 0.3309], ["Pt", "4i", 0, 0.5, 0.1594], ["Sn", "2g", 0, 0, 0.3277]], "relaxed_in": "r²SCAN", "starting_structure": "a calculated one from the Alexandria database"}, "ground_state": {"method": "r²SCAN", "program": "our DFT code", "energy_above_hull_meV_per_atom": 22, "magnetic_order": "ferromagnetic"}, "run_times": {"this_property": ["Our DFT code, r²SCAN single point with Bader charges (12 atoms, 648 k-points, spin-polarised): 38 s on 16 vCPUs (AMD EPYC)."]}}